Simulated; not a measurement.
{"formula": "BiCdO2Cl", "space_group": "P2_1/m", "property": "relaxed structure and ground state", "method": {"name": "optB88-vdW", "program": "VASP 6.6.1", "in_general": "The crystal is relaxed with density functional theory in VASP, a plane-wave PAW code, using optB88-vdW, a nonlocal van der Waals functional, with spin. DFT starts from a learned potential's guess (PET-MAD or PET-OMat) where that lies near the starting structure, and from the starting structure too where the guess goes far. A few collinear magnetic orders are tried wherever a moment survives, and the relaxation keeps the starting symmetry unless such an order lowers it. All this is at 0 K, for perfectly ordered crystals, without zero-point energy, spin–orbit coupling or a Hubbard U. VASP gives the energies, forces and stresses, and our own optimiser moves the atoms and the cell, with the stress corrected for the finite cutoff.", "caveats": ["Spin–orbit coupling, which is left out, may narrow this gap. In our tests on 266 insulators with bismuth, pooled over methods from PBE and r²SCAN to hybrids and G₀W₀, it took 0.45 eV off the gap in the median, and up to 1.7."]}, "structure": {"cell": {"a": 6.14, "b": 4.206, "c": 7.61, "beta": 100.57}, "sites": [["Bi", "2e", 0.1923, 0.25, 0.4039], ["Cd", "2e", 0.1576, 0.25, 0.9033], ["O", "2e", 0.9532, 0.25, 0.5922], ["O", "2e", 0.9874, 0.25, 0.1445], ["Cl", "2e", 0.5351, 0.25, 0.808]], "relaxed_in": "optB88-vdW", "starting_structure": "a measured one from the Crystallography Open Database", "before_relaxation": {"space_group": "P2_1/m", "cell": {"a": 6.059, "b": 4.14, "c": 7.588, "beta": 101.53}, "sites": [["Bi", "2e", 0.1899, 0.25, 0.4046], ["Cd", "2e", 0.1637, 0.25, 0.9092], ["O", "2e", 0.945, 0.25, 0.6], ["O", "2e", 0.987, 0.25, 0.136], ["Cl", "2e", 0.536, 0.25, 0.8182]]}}, "values": {"volume_Å3_per_atom": 19.32, "density_g_per_cm3": 6.68, "formation_energy_eV_per_atom": -1.385, "band_gap_eV": 2.94, "least_direct_gap_eV": 3.08, "magnetic_order": "none"}, "measured": ["Measured at 293 K: a = 6.059 Å, b = 4.140 Å, c = 7.588 Å and β = 101.53° (Kirik et al., Acta Crystallographica C, 2001; COD 2012362). The relaxed volume is 3.6% larger. In the measured cell, the relaxed fractional coordinates put every atom within 0.09 Å of its measured place."], "notes_on_the_results": {"notes": ["Relaxed BiCdO₂Cl: space group P2_1/m, 10 atoms in the primitive cell, 19.32 Å³ per atom, 6.68 g/cm³", "Neighbours: Bi has 4 O (1 at 2.14, 1 at 2.23 and 2 at 2.29 Å) and 3 Cl (2 at 3.29 and 1 at 3.39 Å). Cd has 4 O (1 at 2.27, 2 at 2.29 and 1 at 2.47 Å) and 1 Cl at 2.55 Å. O1 has 3 Bi (1 at 2.23 and 2 at 2.29 Å) and 1 Cd at 2.47 Å. O2 has 1 Bi at 2.14 Å and 3 Cd (1 at 2.27 and 2 at 2.29 Å). Cl has 1 Cd at 2.55 Å and 3 Bi (2 at 3.29 and 1 at 3.39 Å). The shortest Cd–Cd distance is 3.37 Å, Bi–Cd 3.56 Å and Bi–Bi 3.66 Å.", "The strongest bonds, judged by their lengths, form layers, and the shortest contact between those is Bi–Cl at 3.29 Å. The longer bonds between the layers would make it count as three-dimensional if all were about 0.1 Å shorter, so calling it layered says little about how firmly the layers hold.", "Formation energy: −1.385 eV per atom, from rhombohedral Bi (space group R-3m), hcp Cd (space group P6_3/mmc), O₂ molecules and Cl₂ molecules.", "Magnetism: no moments survive from a start with parallel spins.", "Band gap (optB88-vdW): 2.94 eV, indirect, from a point near k = (0.28, 0, 0.25) to the zone-boundary point k = (0, 0, 0.5). The least direct gap is 3.08 eV, at the zone-boundary point k = (0, 0, 0.5). Spin–orbit coupling, which is left out, may narrow this gap. In our tests on 266 insulators with bismuth, pooled over methods from PBE and r²SCAN to hybrids and G₀W₀, it took 0.45 eV off the gap in the median, and up to 1.7. Here k is in the reciprocal axes of the conventional cell."]}, "run_times": {"this_calculation": ["VASP, optB88-vdW single point (10 atoms, 24 k-points, spin-polarised, light settings): 60 s on 16 vCPUs (AMD EPYC).", "The learned potential PET-OMat, finite-difference Hessian to precondition DFT's relaxation, 2 runs (10 atoms): 10 to 13 s each on 4 vCPUs (Intel Xeon).", "VASP, optB88-vdW relaxation, 2 runs (10 atoms): 2.4 min (24 k-points, 5 steps) and 3.9 min (100 k-points, 3 steps) on 16 vCPUs (AMD EPYC).", "VASP, optB88-vdW single point with band energies (10 atoms, 48 k-points, bands at 203 k-points): 3.6 min on 16 vCPUs (AMD EPYC).", "Together these used 2.9 vCPU-hours."]}}